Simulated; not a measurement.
{"formula": "Mo3Te2Se7Br10", "space_group": "P-1", "property": "band gap", "method": {"name": "HSE06, without phonons or spin–orbit coupling, but for the values that name the coupling", "program": "dft", "known_error": "We have no test on such crystals, and in our tests on other compounds of early transition metals HSE06 was usually wider than the measured gap, mostly an edge of absorption, by 0.4 to 1.0 eV."}, "notes": ["HSE06's band edges were sought on its k-mesh, at points where the ground state's bands lie at or near their edges, and where its own levels pointed to a narrower gap. So a place that symmetry doesn't fix is usually taken from those bands, and is only rough.", "The change that spin–orbit coupling makes to the gap is from HSE06 made self-consistent with it.", "Coordinates of k are in the reciprocal axes of the conventional cell."], "structure": {"cell": {"a": 10.229, "b": 11.048, "c": 12.512, "alpha": 86.24, "beta": 85.34, "gamma": 75.78}, "sites": [["Mo", "2i", 0.1058, 0.0069, 0.1336], ["Mo", "2i", 0.1061, 0.0087, 0.352], ["Mo", "2i", 0.2974, 0.0947, 0.2231], ["Te", "2i", 0.3444, 0.3354, 0.2142], ["Te", "2i", 0.3675, 0.453, 0.633], ["Se", "2i", 0.0556, 0.2014, 0.2341], ["Se", "2i", 0.0908, 0.0462, 0.7408], ["Se", "2i", 0.118, 0.8116, 0.2551], ["Se", "2i", 0.2756, 0.1118, 0.0164], ["Se", "2i", 0.2752, 0.1176, 0.4329], ["Se", "2i", 0.3591, 0.9161, 0.096], ["Se", "2i", 0.3598, 0.9213, 0.3653], ["Br", "2i", 0.0859, 0.8514, 0.9818], ["Br", "2i", 0.0878, 0.8542, 0.5252], ["Br", "2i", 0.1133, 0.4935, 0.2071], ["Br", "2i", 0.1699, 0.5152, 0.5098], ["Br", "2i", 0.2599, 0.5889, 0.7908], ["Br", "2i", 0.2774, 0.2626, 0.7062], ["Br", "2i", 0.4072, 0.3766, 0.0201], ["Br", "2i", 0.4073, 0.6586, 0.2368], ["Br", "2i", 0.4438, 0.8919, 0.7886], ["Br", "2i", 0.4685, 0.6723, 0.5489]], "relaxed_in": "r²SCAN+rVV10", "starting_structure": "a measured one from the Crystallography Open Database"}, "values": {"band_gap_eV": 2.39, "gap_type": "indirect", "valence_top_at": "zone-boundary point k = (0, 0, 0.5)", "conduction_bottom_at": "near k = (0.28, 0.47, 0.47)", "least_direct_gap_eV": 2.45, "least_direct_gap_at": "near k = (0.08, −0.42, 0.44)", "band_gap_with_spin_orbit_eV": 2.32, "least_direct_gap_with_spin_orbit_eV": 2.39}, "ground_state": {"method": "r²SCAN+rVV10", "program": "dft", "energy_above_hull_meV_per_atom": 1, "band_gap_eV": 1.74, "band_gap_with_spin_orbit_eV": 1.7, "magnetic_order": "none"}, "notes_on_the_results": {"notes": ["At their nearest, the two edges' k-points lie 0.29 Å⁻¹ apart."]}, "run_times": {"this_property": ["HSE06 single point with band energies, 2 runs (44 atoms, 4 k-points): 92 s (bands at 3 k-points) and 2.7 min (bands at 8 k-points) on 32 vCPUs (Intel Xeon).", "HSE06+SOC single point with band energies (44 atoms, 4 k-points, bands at 3 k-points): 15 min on 32 vCPUs (Intel Xeon).", "Together these used 10 vCPU-hours."]}}